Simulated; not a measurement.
{"material": "amorphous SiO₂/largely crystalline HfO₂ with an oxide layer of 75% Ti and 25% Sr", "family": "dipole layers between amorphous silica and largely crystalline hafnia", "design": {"dopant": "Ti", "codopant": "Sr", "share": 25}, "added_cations_1e14_per_cm2": {"Sr": 1.81, "Ti": 5.44}, "method": "Learned potentials made this structure. NEP89 quenched the two films, and PET-MAD relaxed them, and then, with every mass set to 25 u, melted the middle of the stack at 5000 K, held it at 3200 K for 4.5 ps, cooled it to 1400 K in 9 ps and then to 100 K, and relaxed it. r²SCAN at 500 eV (PAW, Γ point, dipole correction) then relaxed it for up to 12 steps, towards 0.12 eV/Å. Atoms tagged 0 stayed where the potentials put them, and those tagged 2 moved as one body. The undoped stacks' and crystalline oxides' values were calculated beforehand in the DFT code, with the same PAW files. A threshold shift is the vacuum step of a blank, which is the same stack with a layer of HfO₂, less this stack's.", "check_against_measurements": "This method missed its check: for six elements, differences between mean shifts were 0.32 V off, where 0.25 was allowed and predicting no change gives 0.44. That supports a large change's direction, and not its size. The other quantities are unchecked. Measured with Sr alone, in other stacks: the most negative of five caps of unknown dose (Kirsch et al., Applied Physics Letters, 2008), whose shifts were 0.25 to 0.6 V in size (Sivasubramani et al., VLSI Symposium 2007). Measured with Ti alone, in other stacks: about +0.25 V for 1 nm of its oxide (Maeng et al., Applied Physics Letters 96, 082905, 2010).", "limits": "There is no silicon channel, gate metal or fixed charge, and the layer was put at the interface by hand. The potentials have no explicit long-range electrostatics. PET-MAD's energies favour large dipoles more than r²SCAN's do, so it probably exaggerates differences between layers. The slab's free faces can set its gap. The melt's height is fixed by an assumed volume for each oxide, which the added thickness mostly repeats.", "note": "This is one small glass. Its step scatters from glass to glass by 0.6 to 1.2 V, depending on the layer, so only the mean of many is a prediction. A state's shares are as the DFT code divides it among the atoms, and another division would give other shares.", "zero_of_the_shifts": "The blank only adds HfO₂ to HfO₂, which should shift nothing, yet its vacuum step lies 0.26 ± 0.05 V from that of the stack with no layer, for an unknown cause. So the zero of these shifts is unsure by about that much, and those from the blank were mostly more negative than the measured ones.", "threshold_shift_of_all_cells_V": {"mean": -0.443, "standard_error": 0.079, "cells": 128, "mean_from_the_stack_with_no_layer": -0.178}, "r2SCAN": {"vacuum_step_hafnia_less_silica_eV": -0.843, "slab_gap_eV": 2.903, "highest_filled_state_shares": {"Si": 0.0, "O": 0.94, "Hf": 0.06, "Ti": 0.0, "Sr": 0.0}, "lowest_empty_state_shares": {"Si": 0.01, "O": 0.18, "Hf": 0.01, "Ti": 0.8, "Sr": 0.0}, "threshold_shift_V": -0.773, "largest_force_left_eV_per_angstrom": 0.082, "dopants": {"Sr": {"effective_coordination_number": 5.55, "oxygen_bond_angstrom": 2.624, "share_of_its_oxygens_on_Si": 0.55, "share_of_its_oxygens_on_Hf": 0.27}, "Ti": {"effective_coordination_number": 4.48, "oxygen_bond_angstrom": 1.874, "share_of_its_oxygens_on_Si": 0.3, "share_of_its_oxygens_on_Hf": 0.61}}, "Si_O_Si_bridges": 42, "oxygens_on_one_Si": 12, "O_O_bonds": 0}, "structure_from_the_learned_potentials": {"cell_angstrom": [10.5, 10.5, 29.0], "elements": "Si O Si O O O O O O Si O O O O Si Si O Si O Si O O O O Si O Si Si O O Si O O Si Si Si O O O Si O Si O O O Si Si Si Si O O O O O O O O O O O Si Si O O Si O O Si O O O O Hf O O O O O O O O O O O Hf Hf Hf O Hf O O O O O Hf Hf O O Hf O Hf O O O Hf O O O O Hf Hf O O Hf O O O O Hf Hf O O Hf Hf O O Hf O O Hf O O O Hf Hf O O O Hf O Hf O Hf O O O O Ti O Ti O O Ti O Ti O O O Ti O Sr O O O Sr Ti", "tags": "1110101011001010111000011000011000001001101011011110011011100010000111001111212221121112122211122121222212112221222121112112111221111221122122221111111111111111111111", "positions_angstrom": [[3.094, 9.517, 11.881], [10.277, 1.212, 10.501], [7.649, 0.021, 13.36], [9.895, 1.526, 6.324], [6.578, 3.233, 12.67], [2.95, 8.216, 5.602], [1.706, 9.672, 12.736], [3.954, 6.67, 9.027], [9.371, 3.283, 12.151], [9.72, 1.685, 11.971], [7.539, 0.433, 5.555], [5.524, 9.154, 5.527], [0.893, 6.672, 12.164], [8.316, 4.594, 7.967], [6.888, 9.0, 10.99], [4.426, 3.384, 8.85], [3.423, 2.952, 12.758], [7.202, 4.564, 9.101], [6.034, 7.163, 14.958], [0.412, 2.685, 6.867], [1.203, 8.597, 7.513], [1.874, 0.763, 8.491], [1.94, 2.366, 6.45], [7.068, 6.033, 9.763], [8.151, 6.339, 10.918], [10.326, 4.081, 6.302], [7.068, 9.426, 5.997], [8.041, 10.284, 8.597], [0.317, 2.795, 8.496], [5.6, 8.459, 10.186], [6.066, 7.75, 16.487], [9.375, 7.399, 7.547], [2.1, 6.208, 7.096], [9.219, 7.242, 5.93], [4.06, 9.236, 6.256], [2.875, 1.327, 7.301], [0.216, 1.342, 13.176], [3.12, 4.274, 8.521], [8.546, 5.795, 5.605], [7.851, 3.817, 11.88], [6.678, 9.519, 12.497], [1.636, 7.568, 6.323], [8.035, 7.889, 11.249], [5.764, 4.244, 8.496], [7.611, 3.554, 10.294], [3.4, 2.117, 11.354], [8.265, 1.59, 6.432], [4.227, 8.255, 9.322], [0.484, 6.701, 10.63], [4.512, 2.849, 10.395], [7.552, 10.165, 10.095], [0.289, 7.352, 5.397], [3.415, 0.221, 6.258], [9.59, 5.873, 10.416], [3.088, 8.861, 10.357], [9.588, 9.929, 8.261], [7.836, 5.425, 12.238], [4.308, 8.594, 19.309], [6.61, 0.706, 14.359], [7.849, 1.303, 8.011], [10.303, 8.498, 8.311], [2.657, 5.803, 8.571], [1.542, 5.905, 9.699], [7.112, 9.356, 7.629], [8.732, 4.411, 6.424], [4.313, 8.902, 7.808], [8.168, 8.371, 5.396], [0.977, 1.729, 9.517], [1.988, 2.379, 10.612], [0.142, 8.117, 9.851], [4.19, 2.051, 7.947], [7.878, 3.098, 5.931], [2.678, 2.358, 19.526], [0.777, 8.663, 15.229], [0.719, 6.1, 19.909], [4.76, 8.666, 16.694], [0.73, 4.314, 23.604], [2.57, 3.317, 17.624], [4.232, 4.314, 23.604], [0.732, 9.563, 23.604], [9.484, 1.905, 21.594], [3.944, 1.166, 16.223], [5.956, 0.558, 17.895], [7.732, 9.562, 23.603], [4.069, 10.137, 17.93], [6.371, 1.918, 15.941], [5.864, 7.305, 19.541], [4.233, 9.563, 23.604], [2.493, 7.298, 19.451], [5.983, 9.88, 21.784], [5.98, 1.907, 21.594], [9.483, 9.88, 21.783], [0.798, 3.367, 15.956], [2.164, 8.802, 17.738], [9.573, 2.114, 16.14], [2.481, 8.412, 23.175], [4.229, 7.123, 23.541], [4.397, 3.262, 19.688], [9.483, 3.163, 23.176], [9.348, 3.408, 17.738], [4.232, 5.748, 22.074], [7.734, 4.314, 23.604], [7.734, 7.121, 23.544], [4.234, 1.873, 23.551], [9.501, 7.323, 19.447], [2.482, 4.632, 21.785], [0.795, 8.616, 19.872], [9.393, 5.92, 17.946], [9.483, 4.627, 21.781], [5.982, 3.163, 23.177], [9.483, 8.412, 23.175], [4.175, 0.75, 19.799], [0.732, 7.121, 23.548], [4.234, 0.501, 22.078], [2.476, 7.158, 21.59], [7.406, 8.637, 16.629], [0.733, 1.872, 23.55], [2.167, 6.207, 17.752], [7.719, 4.659, 18.294], [8.022, 10.063, 18.075], [2.484, 1.91, 21.596], [0.872, 0.83, 15.576], [9.609, 2.19, 19.542], [2.482, 3.165, 23.179], [7.585, 8.473, 19.403], [7.643, 5.961, 19.904], [0.791, 4.647, 17.626], [5.984, 4.63, 21.786], [5.983, 7.156, 21.592], [5.993, 2.108, 19.418], [7.793, 3.316, 19.777], [0.793, 3.37, 19.405], [8.042, 3.001, 15.346], [7.734, 0.498, 22.077], [0.732, 5.75, 22.074], [7.843, 0.753, 19.815], [4.186, 6.144, 19.968], [7.732, 1.871, 23.546], [0.734, 0.5, 22.077], [5.138, 3.368, 15.032], [7.734, 5.747, 22.075], [9.486, 7.156, 21.592], [5.982, 8.413, 23.174], [2.483, 9.884, 21.787], [4.486, 5.563, 13.114], [3.029, 6.906, 14.957], [0.711, 0.753, 20.028], [4.482, 7.178, 13.913], [8.282, 1.013, 12.242], [0.747, 9.92, 18.593], [2.232, 0.813, 18.047], [3.675, 0.544, 11.634], [2.317, 1.887, 16.465], [9.89, 0.843, 18.01], [0.515, 10.189, 14.077], [8.052, 0.793, 16.478], [9.046, 9.792, 13.99], [9.755, 8.836, 17.975], [5.006, 3.78, 13.371], [4.055, 8.558, 12.805], [1.563, 4.997, 13.639], [0.569, 6.078, 15.827], [6.223, 6.512, 17.621], [6.393, 3.219, 17.664], [9.078, 7.591, 15.22], [1.77, 7.403, 16.185]]}, "structure_after_r2SCAN": {"cell_angstrom": [10.5, 10.5, 29.0], "elements": "Si O Si O O O O O O Si O O O O Si Si O Si O Si O O O O Si O Si Si O O Si O O Si Si Si O O O Si O Si O O O Si Si Si Si O O O O O O O O O O O Si Si O O Si O O Si O O O O Hf O O O O O O O O O O O Hf Hf Hf O Hf O O O O O Hf Hf O O Hf O Hf O O O Hf O O O O Hf Hf O O Hf O O O O Hf Hf O O Hf Hf O O Hf O O Hf O O O Hf Hf O O O Hf O Hf O Hf O O O O Ti O Ti O O Ti O Ti O O O Ti O Sr O O O Sr Ti", "tags": "1110101011001010111000011000011000001001101011011110011011100010000111001111212221121112122211122121222212112221222121112112111221111221122122221111111111111111111111", "positions_angstrom": [[3.158, 9.579, 11.76], [10.383, 1.193, 10.576], [7.712, -0.024, 13.209], [9.895, 1.526, 6.324], [6.634, 3.248, 12.59], [2.95, 8.216, 5.602], [1.72, 9.806, 12.485], [3.954, 6.67, 9.027], [9.444, 3.322, 12.045], [9.706, 1.709, 11.98], [7.539, 0.433, 5.555], [5.524, 9.154, 5.527], [0.617, 6.674, 12.178], [8.316, 4.594, 7.967], [6.906, 8.952, 10.934], [4.426, 3.384, 8.85], [3.467, 2.938, 12.753], [7.196, 4.558, 9.081], [6.299, 7.102, 14.574], [0.412, 2.685, 6.867], [1.203, 8.597, 7.513], [1.874, 0.763, 8.491], [1.94, 2.366, 6.45], [7.032, 6.028, 9.736], [8.176, 6.325, 10.816], [10.326, 4.081, 6.302], [7.068, 9.426, 5.997], [8.041, 10.284, 8.597], [0.317, 2.795, 8.496], [5.628, 8.398, 10.143], [6.524, 7.722, 16.087], [9.375, 7.399, 7.547], [2.1, 6.208, 7.096], [9.219, 7.242, 5.93], [4.06, 9.236, 6.256], [2.875, 1.327, 7.301], [-0.004, 1.465, 13.373], [3.12, 4.274, 8.521], [8.546, 5.795, 5.605], [7.914, 3.83, 11.836], [6.693, 9.445, 12.434], [1.636, 7.568, 6.323], [8.095, 7.867, 11.183], [5.764, 4.244, 8.496], [7.639, 3.564, 10.261], [3.458, 2.14, 11.333], [8.265, 1.59, 6.432], [4.248, 8.242, 9.293], [0.432, 6.69, 10.595], [4.558, 2.905, 10.4], [7.548, 10.146, 10.079], [0.289, 7.352, 5.397], [3.415, 0.221, 6.258], [9.581, 5.852, 10.228], [3.109, 8.897, 10.267], [9.588, 9.929, 8.261], [7.94, 5.45, 12.181], [4.606, 8.604, 18.928], [6.679, 0.678, 14.187], [7.849, 1.303, 8.011], [10.303, 8.498, 8.311], [2.657, 5.803, 8.571], [1.596, 5.924, 9.77], [7.112, 9.356, 7.629], [8.732, 4.411, 6.424], [4.313, 8.902, 7.808], [8.168, 8.371, 5.396], [1.008, 1.745, 9.526], [2.048, 2.417, 10.586], [0.144, 8.123, 9.845], [4.19, 2.051, 7.947], [7.878, 3.098, 5.931], [2.986, 2.346, 19.119], [0.789, 8.557, 14.879], [1.065, 6.141, 19.569], [5.264, 8.681, 16.381], [1.079, 4.347, 23.195], [2.859, 3.284, 17.203], [4.581, 4.348, 23.195], [1.08, 9.597, 23.196], [9.832, 1.938, 21.186], [4.301, 1.181, 15.824], [6.283, 0.625, 17.486], [8.081, 9.596, 23.195], [4.456, 10.135, 17.565], [6.589, 1.992, 15.664], [6.2, 7.328, 19.126], [4.582, 9.596, 23.196], [2.825, 7.288, 19.053], [6.331, 9.913, 21.376], [6.329, 1.94, 21.186], [9.832, 9.913, 21.375], [1.132, 3.296, 15.476], [2.47, 8.766, 17.281], [9.818, 2.156, 15.534], [2.83, 8.446, 22.766], [4.577, 7.156, 23.133], [4.7, 3.252, 19.275], [9.832, 3.196, 22.768], [9.665, 3.376, 17.255], [4.581, 5.781, 21.665], [8.083, 4.347, 23.196], [8.083, 7.154, 23.136], [4.582, 1.906, 23.143], [9.866, 7.305, 19.073], [2.83, 4.665, 21.377], [1.2, 8.649, 19.495], [9.792, 5.859, 17.65], [9.832, 4.66, 21.373], [6.331, 3.196, 22.769], [9.832, 8.445, 22.767], [4.544, 0.752, 19.413], [1.081, 7.154, 23.14], [4.582, 0.534, 21.67], [2.825, 7.192, 21.182], [7.901, 8.557, 16.101], [1.082, 1.906, 23.142], [2.347, 6.179, 17.372], [8.084, 4.687, 17.916], [8.41, 10.033, 17.594], [2.833, 1.944, 21.188], [1.288, 0.658, 15.288], [9.916, 2.156, 19.09], [2.831, 3.198, 22.77], [7.832, 8.537, 18.926], [7.993, 6.02, 19.512], [1.06, 4.542, 17.196], [6.332, 4.664, 21.378], [6.332, 7.189, 21.184], [6.328, 2.137, 19.041], [8.162, 3.349, 19.391], [1.097, 3.371, 18.988], [8.252, 3.103, 14.917], [8.082, 0.531, 21.668], [1.08, 5.783, 21.666], [8.208, 0.768, 19.364], [4.52, 6.154, 19.544], [8.081, 1.904, 23.138], [1.082, 0.533, 21.669], [5.277, 3.535, 14.901], [8.083, 5.78, 21.666], [9.834, 7.189, 21.184], [6.331, 8.446, 22.766], [2.832, 9.917, 21.379], [4.516, 5.613, 12.86], [3.232, 6.943, 14.778], [1.069, 0.79, 19.611], [4.644, 7.206, 13.71], [8.251, 1.046, 12.098], [1.105, 9.935, 18.198], [2.623, 0.78, 17.666], [3.796, 0.575, 11.531], [2.654, 1.837, 16.055], [10.242, 0.79, 17.569], [0.613, 10.109, 13.928], [8.354, 0.893, 16.076], [9.126, 9.719, 13.676], [10.107, 8.816, 17.674], [5.076, 3.858, 13.245], [4.08, 8.612, 12.687], [1.747, 4.916, 13.428], [0.747, 5.974, 15.427], [6.647, 6.488, 17.22], [6.711, 3.276, 17.329], [9.25, 7.292, 14.192], [1.861, 7.359, 15.898]]}, "run_times": ["melt and quench of 2 cells with the learned potential PET-MAD, 64 runs (166 atoms): 2,059 to 6,243 s each on 4 vCPUs (AMD EPYC, Intel Xeon).", "r²SCAN relaxation, 128 runs (166 atoms): 95 to 902 s each on 16 vCPUs (AMD EPYC, Intel Xeon).", "HSE06 single point, 4 runs (166 atoms): 474 to 616 s each on 16 vCPUs (AMD EPYC)."]}